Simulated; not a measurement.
{"formula": "In4AlS6", "space_group": "Cc", "property": "relaxed structure and formation energy", "method": {"name": "r²SCAN+rVV10", "program": "dft"}, "notes": ["The hull is built from a list of measured and predicted phases of these elements, in the same method. Most of those were relaxed by a learned potential and then loosely by DFT, which in a few left the potential's cell as it was.", "The states at the Fermi level are averaged over about 0.1 eV.", "A label such as In1 counts that element's sites, in the structure's order.", "The formation energy is relative to fcc In, fcc Al and orthorhombic S₈.", "Our list of phases has no other structure of this formula, so none was compared."], "values": {"formation_energy_eV_per_atom": -0.741, "energy_above_hull_meV_per_atom": 106, "cohesive_energy_eV_per_atom": 3.72, "band_gap_eV": 0.0, "states_at_fermi_level_per_eV_per_atom": 0.15, "unenhanced_sommerfeld_coefficient_mJ_per_K2_per_mol_of_atoms": 0.35, "density_g_per_cm3": 4.05, "volume_Å3_per_atom": 25.32, "magnetic_order": "none", "dimensions_of_bonding": 3, "is_polar": true, "nearest_neighbours_Å": {"Al–S": 2.24, "In–S": 2.43}, "neighbours": {"In1 and In4": "4 S at 2.43 to 2.55 Å [InS₄ tetrahedron, angles 93 to 118°]", "In2": "4 S at 2.73 to 3.20 Å and 1 In at 2.95 Å [InS₄, with angles of 87 to 128°; 1 more S at 3.73 Å]", "In3": "4 S at 2.61 to 3.02 Å and 1 In at 2.95 Å [InS₄, with angles of 93 to 139°]", "Al": "4 S (1 at 2.24, 1 at 2.25 and 2 at 2.26 Å) [AlS₄ tetrahedron, angles 104 to 115°]", "S1, S2 and S5": "1 Al at 2.24 to 2.26 Å and 2 In at 2.48 to 2.76 Å", "S3": "1 Al at 2.25 Å and 2 In at 2.48 and 2.79 Å", "S4": "4 In at 2.53 to 2.86 Å", "S6": "4 In (2 at 2.43, 1 at 3.02 and 1 at 3.20 Å, the nearest two 102° apart)"}, "shortest_distances_of_other_pairs_Å": {"In–Al": 3.67}, "lowest_mixture_of_other_formulas": [{"formula": "InS", "space_group": "Pnnm", "share_of_atoms": 0.545, "formation_energy_eV_per_atom": -0.706, "structure_is_from": "the Materials Project"}, {"formula": "Al2S3", "space_group": "I4_1/amd", "share_of_atoms": 0.227, "formation_energy_eV_per_atom": -1.26, "structure_is_from": "the Materials Project"}, {"formula": "In2S3", "space_group": "I4_1/amd", "share_of_atoms": 0.227, "formation_energy_eV_per_atom": -0.772, "structure_is_from": "the Materials Project"}], "energy_above_that_mixture_meV_per_atom": 106}, "structure": {"cell": {"a": 12.57, "b": 7.402, "c": 12.475, "beta": 106.32}, "sites": [["In", "4a", 0, 0.0157, 0], ["In", "4a", 0.0136, 0.3922, 0.7337], ["In", "4a", 0.1637, 0.3271, 0.3603], ["In", "4a", 0.3183, 0.4301, 0.6925], ["Al", "4a", 0.2655, 0.2013, 0.9515], ["S", "4a", 0.1884, 0.4225, 0.0293], ["S", "4a", 0.1929, 0.0556, 0.4989], ["S", "4a", 0.2109, 0.2016, 0.7635], ["S", "4a", 0.3754, 0.317, 0.3334], ["S", "4a", 0.4506, 0.1901, 0.0116], ["S", "4a", 0.4855, 0.3064, 0.6592]], "relaxed_in": "r²SCAN+rVV10", "before_relaxation": {"source": "a calculated one from the Alexandria database", "space_group": "Cc", "cell": {"a": 12.751, "b": 7.606, "c": 12.653, "beta": 105.9}, "sites": [["In", "4a", 0, 0.0215, 0], ["In", "4a", 0.0157, 0.3992, 0.7318], ["In", "4a", 0.1672, 0.3138, 0.3633], ["In", "4a", 0.3228, 0.4357, 0.6942], ["Al", "4a", 0.2657, 0.2144, 0.951], ["S", "4a", 0.1911, 0.4342, 0.0283], ["S", "4a", 0.1932, 0.038, 0.4988], ["S", "4a", 0.2135, 0.2147, 0.7649], ["S", "4a", 0.3787, 0.3152, 0.3327], ["S", "4a", 0.4494, 0.2026, 0.0111], ["S", "4a", 0.4865, 0.3037, 0.6595]]}}, "notes_on_the_results": {"notes": ["DFT reaches this structure both by itself and after a learned potential has taken the relaxation's first steps. No distortion of lower symmetry was looked for, except any that an order of spins or orbitals brings, so the crystal may be unstable against one.", "Through its 4 S, each In shares corners with 8 In (In–S–In 57 to 142°) and 2 Al. Through its 4 S, Al shares corners with 8 In.", "No moments survive from a start with parallel spins.", "Its Fermi level lies about 0.7 eV above a gap of about 0.5 eV, with 2 electrons between them for every 22 atoms, and about 0.6 eV below a gap of about 0.6 eV, with 2 holes between them for every 22 atoms."], "on_the_method": {"known_error": "On compounds with a large volume per atom in our tests, it missed measured formation enthalpies by 0.06 eV per atom and volumes by 1.7% on average. Its competing phases and elements may have used any of our builds. Put on one zero, their energies agreed within 0.13 meV per atom in nine of ten, but about one magnetic run in fifty ended in another state."}}, "run_times": {"relaxation_and_ground_state": ["The learned potential PET-MAD, first guess at the structure, which DFT may not use (22 atoms): 15 s on 4 vCPUs (AMD EPYC).", "r²SCAN+rVV10 single point, 5 runs (22 atoms): from 10 s (64 k-points, light settings) to 29 s (192 k-points) on 16 vCPUs (AMD EPYC), summing to 86 s.", "r²SCAN+rVV10 relaxation, 3 runs (22 atoms): from 34 s (30 k-points, spin-polarised, 7 steps) to 40 s (64 k-points, 9 steps) on 16 vCPUs (AMD EPYC), summing to 1.9 min.", "r²SCAN+rVV10 single point with band energies (22 atoms, 96 k-points, bands at 149 k-points): 36 s on 16 vCPUs (AMD EPYC).", "Together these used 63 vCPU-minutes."]}}